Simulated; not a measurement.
{"material": "an amorphous solid of 10.0% Ga, 25.0% Ge, 65.0% Se by atoms", "nominal_atomic_percent": {"Ga": 10.0, "Ge": 25.0, "Se": 65.0}, "how_its_cells_were_made": "A learned potential (a NEP) cooled 6 melts of about 100 atoms (starting temperature 1200 K) at 0.7 K/ps, under 0.3 GPa, and another, PET-MAD, annealed them. VASP, in r²SCAN+rVV10 without spin, then relaxed each glass's atoms and volume at 0 K. The melts were cooled under a load, which was chosen to bring six trial glasses near their measured densities. So fast a quench leaves more disorder than a real glass has, and the composition may really crystallise or unmix.", "cell": "Number 4 of 6. One cell's values scatter about the glass's.", "atoms_in_the_cell": {"Ga": 10, "Ge": 25, "Se": 65}, "structure": {"method": "A learned potential's quench, last relaxed in r²SCAN+rVV10 by our DFT code.", "cubic_cell_side_angstrom": 14.365, "positions_angstrom": {"Ga": [[0.41, 6.91, 7.29], [1.83, 4.71, 11.65], [0.4, 8.11, 3.62], [11.98, 10.12, 1.97], [11.31, 6.54, 8.64], [9.07, 1.44, 4.88], [3.79, 7.09, 5.84], [8.69, 2.77, 1.5], [0.76, 13.02, 12.7], [11.69, 2.43, 2.13]], "Ge": [[12.67, 0.2, 10.66], [1.13, 11.12, 6.45], [3.57, 12.32, 3.83], [8.9, 9.45, 3.35], [9.52, 3.41, 8.26], [5.08, 6.45, 10.28], [6.88, 1.12, 7.86], [6.22, 10.8, 11.7], [13.33, 12.81, 7.74], [13.95, 7.59, 10.76], [7.65, 6.29, 0.61], [10.88, 13.87, 2.37], [4.56, 13.8, 10.72], [6.28, 11.12, 3.23], [6.02, 7.59, 3.24], [13.14, 3.59, 9.97], [7.39, 7.77, 12.97], [9.96, 13.98, 8.35], [4.13, 3.09, 9.78], [13.95, 8.36, 0.13], [3.26, 1.82, 13.04], [13.85, 5.24, 2.01], [6.28, 4.06, 3.31], [2.17, 13.61, 0.79], [2.36, 4.85, 4.13]], "Se": [[4.54, 0.85, 8.6], [5.21, 4.79, 8.57], [5.49, 5.73, 1.39], [12.45, 4.05, 0.61], [11.36, 12.13, 0.85], [2.32, 11.63, 13.83], [1.83, 3.41, 9.62], [7.81, 2.43, 9.59], [8.56, 7.07, 2.84], [10.59, 1.59, 6.96], [11.03, 9.86, 4.15], [2.2, 5.32, 6.51], [12.88, 5.56, 7.17], [11.63, 8.32, 0.37], [10.28, 0.23, 10.58], [0.52, 11.3, 8.73], [13.09, 2.06, 11.98], [7.75, 13.28, 7.87], [2.71, 7.2, 3.48], [12.73, 0.67, 3.31], [10.69, 4.47, 10.05], [9.07, 4.98, 6.55], [7.95, 10.76, 1.59], [5.91, 6.26, 5.3], [1.39, 7.76, 9.27], [7.26, 6.17, 11.22], [0.21, 0.23, 0.01], [9.26, 13.57, 4.06], [9.91, 3.36, 3.6], [13.27, 12.39, 11.39], [3.97, 3.27, 3.58], [11.86, 8.34, 10.08], [10.26, 1.08, 0.58], [0.44, 9.13, 12.43], [6.85, 2.03, 5.7], [2.38, 0.26, 11.3], [4.12, 10.35, 2.6], [9.15, 6.99, 7.73], [6.52, 14.33, 11.95], [5.39, 9.05, 13.08], [13.99, 12.66, 5.47], [0.62, 3.56, 3.19], [4.53, 11.53, 10.14], [11.1, 12.02, 7.78], [3.81, 8.87, 7.43], [5.71, 13.35, 3.77], [3.35, 11.87, 6.14], [1.78, 3.45, 13.69], [0.06, 8.98, 5.85], [9.18, 9.31, 12.53], [13.66, 0.64, 8.53], [8.97, 4.54, 14.23], [3.42, 6.49, 11.95], [8.2, 10.15, 10.57], [4.11, 0.6, 0.49], [6.5, 12.46, 13.34], [7.29, 9.92, 5.04], [1.69, 13.46, 3.1], [6.61, 1.94, 1.98], [5.61, 8.28, 8.81], [5.09, 2.92, 11.92], [12.9, 6.66, 3.59], [0.15, 9.92, 1.96], [13.78, 5.39, 11.74], [0.93, 6.44, 0.51]]}}, "density": {"method": "The volume that VASP's r²SCAN+rVV10 gave after the learned potential's quench.", "known_error": "It was about 4% under the measured density in 32 chalcogenide glasses and films.", "g_per_cm3": 4.28}, "thermal_conductivity": {"method": "Calculated by the harmonic theory of Allen and Feldman, in r²SCAN+rVV10 without spin, by our plane-wave PAW DFT code. That relaxed the cell's atoms again at its volume, to 0.003 eV/Å, and found its force constants by perturbation theory, at 420 eV and Γ. They were interpolated to 4×4×4 wavevectors, with the long-ranged forces of the Born charges. A mode's diffusivity sums its couplings to the others by the heat flux, and we gave that sum's delta function a Gaussian's standard deviation of 0.43 meV, which is four spacings of the lower half of the modes. The modes have Bose–Einstein statistics, and the structure is frozen at every temperature. Anharmonicity, the long free paths of sound waves, any electrons' heat and a film's interfaces are left out.", "known_error": "It usually reads low, and it failed its check on changes. For about 35 chalcogenide glasses and films at room temperature, it gave a median of about 0.75 of the measured value, and 0.6 to 1.15 for eight in ten. Most bulk selenides read about 0.7, as did Ge₂Sb₂Te₅, the best-measured film, while one laboratory's films and two Te-rich glasses mostly read high. It followed the changes among bulk Ge–Ga–Se glasses, but among like tellurides it did worse than assuming none. Other temperatures are unchecked, and many such glasses soften or crystallise below 600 K.", "at_300_k_w_per_m_k": 0.16, "along_x_y_and_z_at_300_k_w_per_m_k": [0.162, 0.172, 0.146], "by_temperature_w_per_m_k": {"100 K": 0.139, "150 K": 0.15, "200 K": 0.156, "250 K": 0.159, "300 K": 0.16, "400 K": 0.162, "500 K": 0.163, "600 K": 0.163}}, "dielectric_response": {"method": "Perturbation theory in r²SCAN+rVV10 by our DFT code, on one shifted k-point, with the ions' part from the harmonic modes at Γ. One soft mode can dominate that part in a cell.", "known_error": "These weren't checked against measurements, and defect levels in a quenched cell's gap can inflate them. In 99 chalcogenide cells the electronic constant was a median 6% above that of a method in VASP, and the static one 9%.", "electronic_dielectric_constant": 6.34, "static_dielectric_constant": 8.98, "mean_born_charges_e": {"Ga": 2.36, "Ge": 2.34, "Se": -1.26}}, "run_times": ["r²SCAN+rVV10 relaxation, perturbation theory with a field and Allen–Feldman sums in our DFT code (100 atoms): 3,271 s on 16 vCPUs (AMD EPYC)."]}